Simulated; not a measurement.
{"defect": "interstitial H", "place": "6.1 Å into the orthorhombic HfO₂ from interface 2, orthorhombic HfO₂(100) over amorphous SiO₂", "stack": "orthorhombic HfO₂(100) on amorphous SiO₂", "series": ["interstitial H in a stack of orthorhombic HfO₂(100) on amorphous SiO₂, by its depth at interface 1, orthorhombic HfO₂(100) under amorphous SiO₂", "interstitial H beside site 57 in a stack of orthorhombic Hf₀.₅Zr₀.₅O₂(100) on amorphous SiO₂, and in stacks of the same bonding, by the share of Zr among Hf and Zr"], "model": "The clean cell has 261 atoms and is 11.3 × 11.3 Å in the plane. It repeats 13 Å of orthorhombic HfO₂ and 13 Å of amorphous SiO₂, with no vacuum. The periodic stack has 13 Å of orthorhombic HfO₂(100), at its own lattice, and 13 Å of amorphous SiO₂, with two abrupt interfaces and no hydrogen. The crystal's longest axis is normal to the interfaces, so it is polarised along them, and not across them. The glass was melted and quenched between the crystal's faces, with springs to keep the crystal whole, on the learned potential NEP89, and then annealed on the learned potential PET-MAD, while a restraint kept the layers from polarising along the normal. This one was chosen from 8 that r²SCAN relaxed, by their energies, gaps, built-in fields and odd coordinations. r²SCAN aged it by keeping whichever of 210 local disturbances lowered it, and relaxed its atoms and its period. It is one model of many possible local structures.", "method": "Plane-wave PAW DFT in our DFT code, with waves that fade out about a cutoff of 510 eV and end at 561, the one k-point (¼, ¼, ¼) and 0.01 eV of Gaussian smearing. The meta-GGA r²SCAN and the screened hybrid HSE06 each relaxed all the atoms, at a fixed lattice. The learned potential PET-MAD, which knows no charge, relaxed 74 starts near this site and proposed 30 forms. Rough neutral single points, and then the relaxed states' orbitals, suggested which charges could be stable with the Fermi level between about -0.3 and 6.3 eV on HSE06's scale below. No charge past ±4 was tried, nor past ±2 in a cell that differs from the clean one only by an O atom or an added H. r²SCAN relaxed the likeliest forms, and some that were built by rule, with the charge +1, 0, −1 or −2. In each charge that it held, it also relaxed any new form among the lowest two that another learned potential found from those forms and 32 or more distortions. That search had two rounds, whose starts and forms are counted together, repeats included. The second had more and other distortions, and handed up to twice as many forms to r²SCAN. HSE06 relaxed the lowest of them and further starts, with the charge +1, 0 or −1. Each charge's lowest state was then solved again, in every functional, with a free spin and a search for lower electronic states. A charge counts only if it stays at the defect. Its periodic images are removed by this study's own solution of Komsa and Pasquarello's model, with a Gaussian charge and a fitted dipole between layers of calculated permittivity, lined up at the far atoms. As a check, HSE06 relaxed each state again in a cell of twice the area, without that search. A layer's band edges are calculated apart, in the same functional on a k-mesh, and lined up by the potential at its inner atoms. They are the bulk material's, and lack a thin layer's confinement, though a monolayer's are those of the lone sheet. A crystal's have r²SCAN's shift from spin–orbit coupling, which nothing else has, and a glass's lie in the tails of its bands. No energy has vibrations or temperature.", "known_errors": "Against 10 measured levels of dangling bonds at Si and SiC under SiO₂, HSE06 was 0.58 eV off on average (28% of the gap). That failed our check, as it did no better between like cases than predicting no change. On Si its +1/0 levels were on average 0.31 eV too low (28%), and its 0/−1 levels 0.13 eV too high (12%). On SiC those of a C adatom over a second-layer C, which may not be the measured centre, were 2.01 eV too high (62%). Against 46 measured levels of main-group defects in bulk crystals, placed in the middle of such stacks' channels, HSE06 gave a value for 43, and was 0.13 eV off on average (7% of the gap). That missed our marks, but beat predicting no change between like cases. Against 24 measured levels of transition metals placed likewise, HSE06 was 0.18 eV off on average (13% of the gap). That passed our check. Against 9 measured levels in insulators, which are less surely assigned, HSE06 gave a value for 7, and was 0.54 eV off on average (8% of the insulator's calculated gap), mostly too low. That missed our marks, but beat predicting no change between like cases. Against 36 measured valence offsets at insulators, HSE06 was 0.73 eV off on average (36% of their size), mostly too low. That missed our marks, but beat predicting no change between like cases. HSE06's isotropic hyperfine couplings were a median of 22% from 9 measured ones. That missed our marks, but beat predicting no change between like cases. This stack's HSE06 barrier for holes from orthorhombic HfO₂ into amorphous SiO₂, as a mean over its interfaces, is 0.52 eV (52%) under the median of 2 laboratories' measurements. A 4×4 k-mesh moved r²SCAN's formation energies of seven defects by up to 0.03 eV (about 1%) in a stack on Si that is 12 Å wide, and a Si vacancy's by 0.18 eV (about 5%) in one of 11 Å. The search for forms had one round unless the method says two, and it can miss a lower one, above all in a glass. After one round, a harder search put some charge over 0.1 eV lower in r²SCAN in 18 of 70 random defects, by 0.55 eV on average (19% of those formation energies) and up to 1.3. After two, a third round did so in 8 of 50 others, by 0.47 eV on average (23% of those formation energies) and up to 1.0. A state with fewer than two unpaired electrons had our DFT code's light search for lower electronic states, and its standard one lowered none of 180 such states. In 139 defects, VASP's r²SCAN levels on the same structures differed by 0.02 eV on average (0.8% of the first layer's HSE06 gap).", "notes": ["In HSE06's charge 0 the H is no atom or hydride, but still a proton on an anion, and each electron beyond charge +1 lies on the stack's own atoms beside it.", "In charge +1 it lies 4.1 Å into the orthorhombic HfO₂ from interface 1, orthorhombic HfO₂(100) under amorphous SiO₂."], "conventions": "Edges, levels and orbitals count from each functional's own valence edge of orthorhombic HfO₂, where that layer comes nearest to the defect. A formation energy has the Fermi level there, and exchanges atoms with H₂ molecules. Atoms keep their numbers in the clean stack. The near atoms' places count from the defect's centre, with z across the layers. Each is at its periodic image nearest that, so a bond may cross the cell's edge. An IAO charge is an atom's charge in our DFT code's intrinsic atomic orbitals. A distortion includes any shift of whole layers against each other, which so small a cell can exaggerate.", "band_edges_eV": {"HSE06": {"orthorhombic HfO₂": {"valence": 0.0, "conduction": 6.03}, "amorphous SiO₂": {"valence": -0.39, "conduction": 7.08}}, "HISS": {"orthorhombic HfO₂": {"valence": 0.0, "conduction": 6.91}, "amorphous SiO₂": {"valence": -0.42, "conduction": 8.12}}, "TASK": {"orthorhombic HfO₂": {"valence": 0.0, "conduction": 5.81}, "amorphous SiO₂": {"valence": -0.37, "conduction": 8.13}}, "r²SCAN": {"orthorhombic HfO₂": {"valence": 0.0, "conduction": 4.89}, "amorphous SiO₂": {"valence": -0.31, "conduction": 6.05}}, "G₀W₀ from HSE06, in the bulk crystal, on HSE06's scale, with no like correction to the defect's levels": {"known_error": "G₀W₀'s edges aren't shown to be better than the hybrids'. It has no vertex terms or vibrations, its gap of Si is 1.41 eV, or 26% over the 1.12 measured at room temperature, and a start from r²SCAN made seven crystals' gaps 6 to 15% narrower.", "orthorhombic HfO₂": {"valence": -0.82, "conduction": 6.08}}}, "lowest held charges as the Fermi level rises through the gap of orthorhombic HfO₂": {"HSE06": ["+1", "−1"], "HISS": ["+1", "−1"], "TASK": ["+1", "−1"], "r²SCAN": ["+1", "−1"]}, "charge_transition_levels": [{"charges": "+1/0", "eV": {"HSE06": 5.59, "HISS": 6.4, "TASK": 5.22, "r²SCAN": 4.69}, "against orthorhombic HfO₂": {"in the gap": ["HSE06", "HISS", "TASK", "r²SCAN"]}, "in_HSE06": {"both_charges_can_be_the_lowest": false, "mass_weighted_distortion_angstrom_root_u": 6.8, "note": "The two charges differ in their bonds, so the distortion and any relaxation energy include that rebonding, which may have a barrier.", "from the edges of orthorhombic HfO₂, eV": {"over_valence": 5.59, "under_conduction": 0.44}, "from the edges of amorphous SiO₂, eV": {"over_valence": 5.99, "under_conduction": 1.49}, "at the fixed atoms of charge 0": {"vertical_level_eV": 3.78, "relaxation_energy_eV": 1.81}, "eV in a cell of twice the area": 5.59}}, {"charges": "+1/−1", "eV": {"HSE06": 3.99, "HISS": 4.66, "TASK": 3.5, "r²SCAN": 3.16}, "against orthorhombic HfO₂": {"in the gap": ["HSE06", "HISS", "TASK", "r²SCAN"]}, "in_HSE06": {"both_charges_can_be_the_lowest": true, "mass_weighted_distortion_angstrom_root_u": 8.0, "note": "The two charges differ in their bonds, so the distortion and any relaxation energy include that rebonding, which may have a barrier.", "from the edges of orthorhombic HfO₂, eV": {"over_valence": 3.99, "under_conduction": 2.04}, "from the edges of amorphous SiO₂, eV": {"over_valence": 4.39, "under_conduction": 3.08}, "eV in a cell of twice the area": 3.99}}, {"charges": "0/−1", "eV": {"HSE06": 2.4, "HISS": 2.92, "TASK": 1.78, "r²SCAN": 1.64}, "against orthorhombic HfO₂": {"in the gap": ["HSE06", "HISS", "TASK", "r²SCAN"]}, "in_HSE06": {"both_charges_can_be_the_lowest": false, "mass_weighted_distortion_angstrom_root_u": 8.3, "note": "The two charges differ in their bonds, so the distortion and any relaxation energy include that rebonding, which may have a barrier.", "from the edges of orthorhombic HfO₂, eV": {"over_valence": 2.4, "under_conduction": 3.63}, "from the edges of amorphous SiO₂, eV": {"over_valence": 2.79, "under_conduction": 4.68}, "at the fixed atoms of charge 0": {"vertical_level_eV": 6.0, "relaxation_energy_eV": 3.61}, "at the fixed atoms of charge −1": {"vertical_level_eV": 0.55, "relaxation_energy_eV": 1.84}, "eV in a cell of twice the area": 2.39}}], "U = E(q+1) + E(q−1) − 2E(q), in eV, by q": {"0": {"HSE06": -3.2, "HISS": -3.48, "TASK": -3.44, "r²SCAN": -3.06}}, "charge_states": [{"charge": "+1", "formation_energy_eV": {"HSE06": -2.8, "HISS": -3.43, "r²SCAN": -1.96}, "in_HSE06": {"net_spin_moment_mu_B": 0, "atoms": [{"atom": "H262", "bonds_angstrom": {"O94": 0.969}, "iao_charge": 0.36}], "new_bonds_angstrom": {"O94–H262": 0.97}, "largest_move_of_a_host_atom_angstrom": {"within 5 Å": 0.17, "beyond": 0.07}, "included_correction_for_periodic_images_eV": 0.01, "near_atoms_angstrom": {"O54": [0.83, 0.33, -0.46], "Hf18": [-0.46, 0.1, -2.2], "Hf27": [1.99, -1.06, 0.43], "O62": [-2.15, -0.41, -0.9], "O72": [-1.04, 1.86, -1.13], "O61": [-0.69, 1.76, 1.5], "O57": [0.3, -2.28, 0.99], "Hf22": [0.75, 2.39, 0.11], "O73": [-1.79, -0.54, 1.72], "O86": [-0.27, -1.96, -1.67], "O81": [1.4, 0.07, 2.18], "Hf23": [-1.53, -2.15, 0.06], "Hf29": [-2.45, 1.18, 0.45], "Hf38": [-0.41, 0.34, 3.13], "O99": [1.39, 0.17, -3.16], "H262": [-1.04, -1.93, 2.67], "O78": [3.45, -0.39, -1.1], "O94": [-0.47, -1.95, 3.45]}}, "change of HSE06's formation energy in a cell of twice the area, eV": 0.01, "higher_forms_without_the_electronic_search": {"r²SCAN": [{"eV_higher": 0.13, "net_spin_moment_mu_B": 0, "new_bonds_angstrom": {"O54–H262": 0.97}}, {"eV_higher": 0.26, "net_spin_moment_mu_B": 0, "new_bonds_angstrom": {"Hf22–H262": 2.43, "Hf27–H262": 2.25, "O81–H262": 0.99}}, {"eV_higher": 0.33, "net_spin_moment_mu_B": 0, "new_bonds_angstrom": {"Hf32–H262": 2.26, "Hf38–H262": 2.46, "O57–H262": 0.99}}]}}, {"charge": "0", "formation_energy_eV": {"HSE06": 2.79, "HISS": 2.97, "r²SCAN": 2.73}, "in_HSE06": {"net_spin_moment_mu_B": 1, "atoms": [{"atom": "H262", "bonds_angstrom": {"O54": 1.038, "Hf18": 2.308}, "bond_angles_degrees": [80.3], "iao_charge": 0.26}], "new_bonds_angstrom": {"Hf18–H262": 2.31, "O54–H262": 1.04}, "largest_move_of_a_host_atom_angstrom": {"within 5 Å": 0.26, "beyond": 0.11}, "hirshfeld_spins": {"Hf23": 0.25, "Hf18": 0.12, "O54": 0.11, "Hf29": 0.1}, "hyperfine_couplings_MHz": [{"atom": "O54", "isotope": "O-17", "isotropic": -114.8, "principal_values": [-149.7, -97.6, -97.2]}, {"atom": "H262", "isotope": "H-1", "isotropic": 43.2, "principal_values": [18.7, 21.8, 89.2]}, {"atom": "O62", "isotope": "O-17", "isotropic": -22.3, "principal_values": [-41.1, -13.1, -12.8]}, {"atom": "Hf23", "isotope": "Hf-177", "isotropic": 3.2, "principal_values": [-6.3, -5.3, 21.2]}], "localised_orbitals": [{"eV": 4.17, "spin": "up", "filling": 1.0, "share_on_the_near_atoms": 0.87, "largest_shares": {"H262": 0.25, "Hf23": 0.16, "O54": 0.1, "O62": 0.08}}, {"eV": 5.79, "spin": "down", "filling": 0.0, "share_on_the_near_atoms": 0.68, "largest_shares": {"H262": 0.15, "Hf23": 0.11, "Hf18": 0.09, "Hf29": 0.07}}], "included_correction_for_periodic_images_eV": 0.0, "near_atoms_angstrom": {"H262": [0.0, 0.0, 0.0], "O54": [0.9, 0.34, -0.39], "Hf18": [-0.55, 0.06, -2.24], "O61": [-0.67, 1.73, 1.48], "O72": [-1.0, 1.84, -1.14], "Hf27": [2.1, -1.15, 0.5], "O57": [0.33, -2.25, 0.96], "Hf23": [-1.54, -2.05, 0.08], "O73": [-1.87, -0.51, 1.71], "O86": [-0.32, -1.94, -1.7], "Hf22": [0.74, 2.5, 0.15], "O81": [1.43, 0.03, 2.19], "O62": [-2.39, -0.39, -1.05], "Hf29": [-2.43, 1.14, 0.43], "Hf38": [-0.4, 0.2, 3.13], "O99": [1.34, 0.18, -3.13], "O78": [3.41, -0.39, -1.07]}}, "change of HSE06's formation energy in a cell of twice the area, eV": 0.01, "higher_forms_without_the_electronic_search": {"HSE06": [{"eV_higher": 0.08, "net_spin_moment_mu_B": 1, "new_bonds_angstrom": {"Hf18–H262": 2.27, "Hf23–H262": 2.21}}], "r²SCAN": [{"eV_higher": 0.04, "net_spin_moment_mu_B": 1, "new_bonds_angstrom": {"Hf30–H262": 2.2, "Hf34–H262": 2.21}}, {"eV_higher": 0.64, "net_spin_moment_mu_B": 1, "new_bonds_angstrom": {"Hf22–H262": 2.42, "Hf23–O54": 2.38, "O54–H262": 0.97}, "broken_bonds_angstrom": {"Hf22–O54": 3.11}}]}}, {"charge": "−1", "formation_energy_eV": {"HSE06": 5.18, "HISS": 5.89, "r²SCAN": 4.37}, "in_HSE06": {"net_spin_moment_mu_B": 0, "atoms": [{"atom": "H262", "bonds_angstrom": {"Hf34": 1.941, "Hf30": 1.969}, "bond_angles_degrees": [106.4], "iao_charge": -0.22}], "new_bonds_angstrom": {"Hf30–H262": 1.97, "Hf34–H262": 1.94, "Hf40–O55": 2.39}, "largest_move_of_a_host_atom_angstrom": {"within 5 Å": 0.57, "beyond": 0.14}, "localised_orbitals": [{"eV": 0.96, "spin": "both", "filling": 1.0, "share_on_the_near_atoms": 0.86, "largest_shares": {"H262": 0.36, "O55": 0.12, "O70": 0.11, "O84": 0.07}}], "included_correction_for_periodic_images_eV": 0.0, "near_atoms_angstrom": {"O54": [0.83, 0.33, -0.47], "Hf18": [-0.46, 0.1, -2.17], "Hf27": [1.98, -1.06, 0.45], "O61": [-0.68, 1.74, 1.48], "O62": [-2.19, -0.37, -0.89], "O72": [-1.02, 1.87, -1.15], "O57": [0.28, -2.26, 0.96], "Hf22": [0.73, 2.4, 0.11], "O86": [-0.3, -1.95, -1.66], "O73": [-1.89, -0.51, 1.67], "O81": [1.39, 0.04, 2.19], "Hf23": [-1.58, -2.13, 0.13], "Hf29": [-2.45, 1.25, 0.47], "Hf38": [-0.44, 0.21, 3.14], "O99": [1.38, 0.2, -3.17], "O78": [3.43, -0.37, -1.09], "H262": [-3.97, -1.47, 0.67], "Hf34": [-3.68, -1.15, 2.56], "Hf30": [-4.68, -3.3, 0.51]}}, "change of HSE06's formation energy in a cell of twice the area, eV": 0.0, "higher_forms_without_the_electronic_search": {"r²SCAN": [{"eV_higher": 0.06, "net_spin_moment_mu_B": 0, "new_bonds_angstrom": {"Hf31–O130": 2.6, "Hf31–H262": 1.87, "Hf38–H262": 1.98}}, {"eV_higher": 0.14, "net_spin_moment_mu_B": 0, "new_bonds_angstrom": {"Hf22–O81": 2.42, "Hf27–H262": 1.97, "Hf32–H262": 1.94}}, {"eV_higher": 0.17, "net_spin_moment_mu_B": 0, "new_bonds_angstrom": {"Hf11–O54": 2.37, "Hf18–H262": 2.05, "Hf23–H262": 1.95}}, {"eV_higher": 0.29, "net_spin_moment_mu_B": 0, "new_bonds_angstrom": {"Hf22–H262": 1.99, "Hf27–H262": 1.95, "Hf37–O51": 2.76}, "broken_bonds_angstrom": {"Hf22–O80": 2.85}}, {"eV_higher": 0.36, "net_spin_moment_mu_B": 0, "new_bonds_angstrom": {"Hf34–H262": 2.38, "Hf39–H262": 1.92, "Hf43–H262": 1.95}}]}}], "charges_tried_and_not_held": {"r²SCAN": {"−2": "an electron lay in the stack's own empty states, wholly or in part"}}, "agreement_of_the_functionals": {"formation_energies_of_one_sign": "3 of 3"}, "run_times": ["r²SCAN relaxation in our DFT code, 30 runs (261 to 262 atoms): 95 to 2,248 s each on 16 vCPUs (AMD EPYC, AMD EPYC 9755, Intel Xeon, Intel Xeon 6975P-C).", "search of the defect's forms with the learned potential PET-MAD, 2 runs (262 atoms): 304 to 449 s each on 16 vCPUs (AMD EPYC, Intel Xeon).", "r²SCAN single point with a search for lower states in our DFT code (261 atoms): 261 s on 16 vCPUs (AMD EPYC).", "r²SCAN rough single points on the proposed forms in our DFT code, 8 runs (262 atoms): 151 to 375 s each on 16 vCPUs (AMD EPYC, AMD EPYC 9755, Intel Xeon 6975P-C).", "relaxations with a learned potential, and not DFT, 6 runs (262 atoms): 7 to 14 s each on one shared H100.", "r²SCAN single point with a search for lower states in our DFT code, 5 runs (262 atoms): 213 to 426 s each on 32 vCPUs (AMD EPYC, AMD EPYC 9755).", "HSE06 relaxation in our DFT code, 6 runs (261 to 262 atoms): 464 to 2,354 s each on 32 vCPUs (AMD EPYC, AMD EPYC 9755, Intel Xeon).", "HSE06 single point with a search for lower states in our DFT code (261 atoms): 63 s on one H200.", "HSE06 single point with a search for lower states in our DFT code, 6 runs (262 atoms): 1,274 to 2,623 s each on 32 vCPUs (AMD EPYC, Intel Xeon).", "HISS single point with a search for lower states in our DFT code, 3 runs (262 atoms): 1,400 to 1,487 s each on 32 vCPUs (AMD EPYC).", "HISS single point with a search for lower states in our DFT code (261 atoms): 75 s on one H200.", "TASK single point with a search for lower states in our DFT code, 3 runs (262 atoms): 439 to 548 s each on 32 vCPUs (Intel Xeon).", "TASK single point with a search for lower states in our DFT code (261 atoms): 414 s on 16 vCPUs (AMD EPYC).", "HSE06 relaxation in our DFT code (522 atoms): 42 s on one H200.", "HSE06 relaxation in our DFT code, 3 runs (523 atoms): 70 to 189 s each on one H100."]}